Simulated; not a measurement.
{"formula": "HfO2", "space_group": "I4_1/amd", "property": "band gap", "method": {"name": "HSE06, without phonons or spin–orbit coupling, but for the values that name the coupling", "program": "dft"}, "notes": ["HSE06's band edges were sought on its k-mesh, at points where the ground state's bands lie at or near their edges, and where its own levels pointed to a narrower gap. So a place that symmetry doesn't fix is usually taken from those bands, and is only rough.", "The change that spin–orbit coupling makes to the gap is from HSE06 made self-consistent with it.", "Coordinates of k are in the reciprocal axes of the conventional cell."], "structure": {"origin_choice": 2, "cell": {"a": 3.993, "c": 10.546}, "sites": [["Hf", "4a", 0, 0.75, 0.125], ["O", "8e", 0, 0.25, 0.0771]], "relaxed_in": "r²SCAN", "starting_structure": "a calculated one from the Open Quantum Materials Database"}, "values": {"band_gap_eV": 6.13, "gap_type": "indirect", "valence_top_at": "zone-boundary point k = (0, 0, 1)", "conduction_bottom_at": "Γ", "least_direct_gap_eV": 6.39, "least_direct_gap_at": "near k = (0, 0, 0.33)", "band_gap_with_spin_orbit_eV": 6.12, "least_direct_gap_with_spin_orbit_eV": 6.34}, "measured": ["Measured on HfO2 (P21/c): band gap 5.9 eV.", "Measured on HfO2 (phase not stated): band gap 5.5 eV.", "Measured on HfO2 (phase not stated): band gap 5.8 eV (approximate).", "Measured on HfO2 (monoclinic, P21/c): smallest direct gap 5.61 eV (powder, 300 K, diffuse reflectance).", "Measured on HfO2 (phase not stated): smallest direct gap 5.9 eV."], "ground_state": {"method": "r²SCAN", "program": "dft", "energy_above_hull_meV_per_atom": 33, "band_gap_eV": 5.03, "band_gap_with_spin_orbit_eV": 5.02, "magnetic_order": "none"}, "notes_on_the_results": {"notes": ["The remaining notes are on the crystal's structure and ground state.", "The crystal lies 33 meV per atom above another structure of this formula, a measured one (COD 1528988) in space group P2_1/c."], "on_the_method": {"known_error": "In our tests on 19 crystals other than halides to which it gave over 6 eV, HSE06 missed the measured gap, mostly an edge of absorption, by 0.65 eV on average, and was usually too narrow."}}, "run_times": {"this_property": ["HSE06 single point with band energies, 2 runs (6 atoms, 75 k-points): 8 s (bands at 2 k-points) and 10 s (bands at 8 k-points) on 16 vCPUs (AMD EPYC).", "HSE06+SOC single point with band energies (6 atoms, 75 k-points, bands at 2 k-points): 25 s on 16 vCPUs (AMD EPYC).", "Together these used 11 vCPU-minutes."]}}